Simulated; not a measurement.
{"formula": "BaPdBi3", "space_group": "Pmn2_1", "property": "Bader charges", "method": {"name": "r²SCAN+rVV10, with Bader's analysis of the density", "program": "our DFT code", "known_error": "In our tests on over 100 crystals, our DFT code's and VASP's mean charges of an element differed by 0.01 e in the median, and by about 0.3 e at most, in perchlorates, where our DFT code's match a calculation with all the electrons."}, "notes": ["Sites are numbered by element in the order of the structure's list, and are given only where an element's atoms differ by 0.05 e or more.", "A Bader charge is not an oxidation state: in a salt it's usually smaller, and in an alloy it also counts how the atoms share the space.", "Our own script averages the atoms' charges, and gives any maximum of the density on a bond between two like atoms of a non-metal or metalloid to those atoms.", "Electrons between the atoms, as in an electride, count as an atom's unless the density has a maximum there.", "The values leave out spin–orbit coupling."], "values": {"mean_charges_e": {"Ba": 1.25, "Pd": -0.62, "Bi": -0.21}, "charges_of_unlike_sites_e": {"Bi1": -0.35, "Bi2": -0.14}, "mean_basin_volumes_Å3": {"Ba": 27.7, "Pd": 23.2, "Bi": 34.2}}, "structure": {"cell": {"a": 7.095, "b": 6.495, "c": 6.658}, "sites": [["Ba", "2a", 0, 0.1582, 0], ["Pd", "2a", 0, 0.6108, 0.2592], ["Bi", "2a", 0, 0.9006, 0.5523], ["Bi", "4b", 0.2387, 0.3273, 0.4572]], "relaxed_in": "r²SCAN+rVV10", "starting_structure": "a calculated one from the Alexandria database"}, "ground_state": {"method": "r²SCAN+rVV10", "program": "our DFT code", "energy_above_hull_meV_per_atom": 64, "magnetic_order": "none"}, "run_times": {"this_property": ["Our DFT code, r²SCAN+rVV10 single point with Bader charges (10 atoms, 300 k-points): 25 s on 16 vCPUs (AMD EPYC)."]}}